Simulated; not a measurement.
{"material": "amorphous Si₈₆B₁₄ oxynitride with 79% N", "family": "silicate glasses and oxynitrides", "design": {"base": "Si", "second": "B", "second_percent": 14, "third": null, "third_percent": 0, "fourth": null, "fourth_percent": 0, "nitrogen": 79}, "nominal_atomic_percent": {"B": 5.87, "N": 45.86, "O": 12.19, "Si": 36.08}, "method": "One cell of this glass, which learned potentials quenched from the melt and DFT then relaxed. One cell's values scatter about the glass's. Springs kept the hot anions from pairing. So fast a quench leaves more disorder than a real glass has, and the composition may really crystallise or unmix. VASP then calculated the cells in r²SCAN+rVV10 at one k-point, without spin. A learned potential proposes how the ions follow a strain or a field, and directions in which it slides are pinned. That can leave one cell's modulus a fifth too high. The moduli are Voigt's averages, an upper bound. Neighbours are counted within 1.32 times the cation's usual distance to its three nearest anions, and their means are over the cations. The mean bond length averages each kind of bond's median. The formation energy is from the elements' crystals and molecules, with no correction. The electrons' responses are plain r²SCAN's. The spectrum is of independent electrons on a finer mesh, with the empty bands raised by HSE06's shift. Tauc's line is fitted where α is 30,000 to 200,000 per cm, and no gap is given where it ends well below the cells' lowest transitions. The index is at 633 nm, from ε∞ in a finite field, with that spectrum's dispersion.", "check_against_measurements": {"summary": "Against measurements on dense films and bulk glasses of oxides and oxynitrides, this method's mean error, and its root-mean-square error in a change, were: density 1% low and 5% (45 cases); Young's modulus 18% low and 21% (29 cases); index 1% high and 3% (34 cases); dielectric constant κ 3% low and 37% (76 cases); Tauc gap 13% low and 23% (31 cases, and 1 with no value). Over amorphous materials of all sorts, they were 1% high and 2% for 50 bond lengths, and 1% high and 13% for 53 coordination numbers. No formation energy or thermal conductivity was compared.", "properties": {"density": {"bar": "met", "least_change_taken_as_resolved": "12%"}, "Young's modulus": {"bar": "missed, with an error in a change of 21% (23% among films), against a bar of 11% and 64% for predicting no change", "least_change_taken_as_resolved": "26%"}, "refractive index": {"bar": "missed, with an error in a change of 4.1% among films, against a bar of 3.5% and 19% for predicting no change", "least_change_taken_as_resolved": "7%"}, "dielectric constant κ": {"bar": "missed, with an error in a change of 37% (45% among films), against a bar of 15% and 90% for predicting no change", "least_change_taken_as_resolved": "45%"}, "Tauc gap": {"bar": "missed, with an error in a change of 23%, against a bar of 9% and 39% for predicting no change", "least_change_taken_as_resolved": "26%"}, "mean bond length": {"bar": "missed, with an error in a change of 2.7% among films, against a bar of 2% and 22% for predicting no change", "least_change_taken_as_resolved": "4%"}, "mean coordination number": {"bar": "missed, with an error in a change of 13% (15% among films), against a bar of 10% and 69% for predicting no change", "least_change_taken_as_resolved": "17%"}}}, "caution": "Some of these results are doubtful; see the notes after them.", "atoms_in_the_cell": {"B": 6, "N": 44, "O": 13, "Si": 35}, "density_g_per_cm3": 2.973, "youngs_modulus_gpa": 231.156, "mean_coordination": 3.951, "mean_bond_length_angstrom": 1.697, "formation_energy_ev_per_atom": -1.408, "bulk_modulus_gpa": 159.085, "shear_modulus_gpa": 91.887, "failures": [], "structure_from_the_learned_potential": {"cubic_cell_side_angstrom": 10.161, "positions_angstrom": {"B": [[7.906, 4.141, 0.678], [2.06, 6.128, 2.59], [3.337, 5.256, 4.622], [2.374, 3.832, 3.131], [8.354, 9.636, 7.987], [8.1, 5.017, 7.945]], "N": [[9.191, 6.666, 2.325], [2.246, 1.454, 5.788], [3.799, 5.874, 3.304], [2.676, 3.966, 4.558], [7.452, 2.695, 0.447], [8.976, 0.06, 6.789], [8.46, 6.376, 7.697], [2.263, 3.684, 0.041], [4.486, 0.93, 4.244], [7.366, 5.454, 0.506], [3.49, 6.007, 5.819], [3.745, 8.361, 7.288], [1.316, 4.796, 2.668], [9.118, 10.053, 9.165], [7.237, 9.989, 4.272], [7.649, 8.279, 0.695], [5.756, 3.665, 3.259], [1.479, 7.302, 3.407], [5.766, 0.067, 9.567], [5.843, 1.16, 2.098], [7.189, 3.547, 5.708], [2.278, 6.493, 1.093], [3.365, 3.002, 2.386], [7.249, 8.744, 8.098], [4.137, 8.54, 2.193], [8.221, 7.795, 5.71], [9.012, 3.988, 7.474], [2.55, 9.246, 5.276], [5.42, 7.187, 9.5], [5.074, 8.223, 4.706], [8.672, 4.483, 3.94], [0.262, 9.106, 1.427], [3.124, 5.964, 8.674], [0.261, 1.784, 1.305], [9.129, 4.017, 1.402], [4.466, 1.992, 0.045], [3.198, 8.809, 9.818], [3.716, 0.729, 8.007], [0.485, 2.22, 8.646], [6.16, 6.52, 2.567], [4.839, 4.698, 0.715], [9.983, 9.039, 4.181], [1.837, 4.036, 7.125], [6.695, 4.69, 8.322]], "O": [[2.184, 0.865, 0.321], [4.538, 3.953, 7.076], [5.817, 6.767, 6.751], [6.221, 2.09, 7.796], [0.112, 2.947, 5.401], [9.994, 5.483, 5.653], [8.289, 0.454, 1.585], [1.325, 9.893, 7.804], [0.544, 5.147, 9.201], [8.072, 2.161, 3.159], [2.045, 0.479, 3.001], [0.75, 7.648, 6.322], [5.755, 10.119, 6.442]], "Si": [[5.404, 0.718, 7.817], [9.076, 4.072, 5.674], [2.778, 0.568, 4.479], [4.456, 7.415, 6.079], [3.137, 7.962, 1.088], [3.732, 0.398, 9.691], [8.648, 9.372, 5.232], [5.183, 5.082, 2.407], [6.141, 3.584, 7.123], [3.246, 4.98, 7.219], [9.514, 6.811, 6.367], [1.246, 2.308, 10.146], [1.166, 0.4, 1.683], [7.273, 0.712, 2.865], [6.076, 1.602, 0.429], [4.791, 2.179, 3.082], [7.253, 7.413, 7.053], [7.279, 3.581, 4.028], [5.951, 5.489, 9.696], [0.022, 0.657, 7.983], [8.948, 9.415, 0.56], [3.764, 3.355, 0.716], [2.711, 9.914, 6.939], [2.012, 5.387, 9.899], [9.726, 4.983, 2.682], [1.734, 3.044, 5.722], [3.843, 7.568, 8.759], [0.032, 7.989, 2.781], [7.616, 6.765, 1.601], [1.27, 8.243, 4.88], [4.819, 7.447, 3.215], [5.582, 9.863, 4.86], [0.415, 3.908, 8.088], [6.468, 8.571, 9.607], [8.816, 2.338, 1.528]]}}, "structure_relaxed_by_dft": {"cubic_cell_side_angstrom": 10.15, "positions_angstrom": {"B": [[7.899, 4.14, 0.662], [2.072, 6.123, 2.593], [3.335, 5.238, 4.62], [2.371, 3.813, 3.127], [8.337, 9.632, 7.976], [8.09, 5.01, 7.941]], "N": [[9.183, 6.656, 2.328], [2.256, 1.435, 5.791], [3.78, 5.865, 3.293], [2.68, 3.947, 4.553], [7.442, 2.688, 0.436], [8.961, 0.083, 6.782], [8.448, 6.367, 7.694], [2.251, 3.695, 0.044], [4.483, 0.925, 4.233], [7.367, 5.459, 0.492], [3.493, 5.992, 5.812], [3.74, 8.356, 7.274], [1.322, 4.786, 2.678], [9.102, 10.047, 9.16], [7.235, 9.976, 4.262], [7.645, 8.267, 0.704], [5.75, 3.661, 3.246], [1.486, 7.293, 3.406], [5.769, 0.061, 9.552], [5.833, 1.15, 2.081], [7.175, 3.54, 5.706], [2.273, 6.493, 1.084], [3.362, 2.994, 2.375], [7.242, 8.735, 8.092], [4.122, 8.537, 2.196], [8.22, 7.799, 5.709], [8.999, 3.981, 7.461], [2.555, 9.23, 5.271], [5.41, 7.186, 9.494], [5.073, 8.207, 4.7], [8.664, 4.472, 3.939], [0.274, 9.087, 1.421], [3.123, 5.961, 8.661], [0.253, 1.781, 1.318], [9.121, 4.013, 1.394], [4.452, 1.985, 0.041], [3.19, 8.815, 9.805], [3.72, 0.726, 7.991], [0.476, 2.23, 8.646], [6.148, 6.513, 2.559], [4.835, 4.691, 0.705], [9.983, 9.031, 4.179], [1.841, 4.024, 7.122], [6.688, 4.675, 8.318]], "O": [[2.175, 0.877, 0.326], [4.53, 3.931, 7.072], [5.813, 6.755, 6.747], [6.227, 2.073, 7.798], [0.123, 2.926, 5.397], [9.979, 5.478, 5.644], [8.287, 0.445, 1.587], [1.32, 9.891, 7.811], [0.536, 5.166, 9.181], [8.053, 2.162, 3.148], [2.039, 0.502, 2.998], [0.754, 7.64, 6.326], [5.752, 10.108, 6.427]], "Si": [[5.404, 0.702, 7.812], [9.067, 4.056, 5.665], [2.781, 0.556, 4.468], [4.452, 7.405, 6.072], [3.122, 7.966, 1.085], [3.71, 0.402, 9.672], [8.65, 9.375, 5.229], [5.172, 5.072, 2.396], [6.136, 3.566, 7.124], [3.248, 4.972, 7.213], [9.504, 6.803, 6.367], [1.229, 2.326, 10.148], [1.16, 0.399, 1.683], [7.258, 0.707, 2.855], [6.064, 1.59, 0.411], [4.784, 2.169, 3.065], [7.248, 7.408, 7.045], [7.265, 3.587, 4.029], [5.943, 5.488, 9.682], [0.011, 0.667, 7.981], [8.946, 9.396, 0.56], [3.755, 3.352, 0.707], [2.694, 9.934, 6.922], [2.006, 5.397, 9.885], [9.725, 4.975, 2.682], [1.746, 3.031, 5.722], [3.839, 7.57, 8.743], [0.039, 7.977, 2.784], [7.61, 6.753, 1.602], [1.28, 8.222, 4.879], [4.805, 7.437, 3.21], [5.579, 9.846, 4.848], [0.412, 3.915, 8.077], [6.466, 8.559, 9.602], [8.799, 2.342, 1.523]]}}, "notes_on_the_results": {"known_limit": "Over the 6 cells of amorphous Si₈₆B₁₄ oxynitride with 79% N, 2 of the 35 B atoms have only two neighbours. The learned potential's fast quench often leaves such atoms, so boron's coordination here, and the properties that depend on it, needn't be a real glass's."}, "run_times": ["melt and quench on the learned potential PET-MAD-S 1.6 (with VASP's single points, to correct its pressure), 6 runs (98 to 100 atoms): 7,021 to 7,520 s each on 4 vCPUs (AMD EPYC).", "r²SCAN+rVV10 relaxation in VASP, 6 runs (98 to 100 atoms): 229 to 804 s each on 16 vCPUs (AMD EPYC, Intel Xeon).", "r²SCAN response to a field in VASP, 4 runs (100 atoms): 799 to 940 s each on 16 vCPUs (AMD EPYC).", "r²SCAN+rVV10 force constants in VASP, 4 runs (100 atoms): 348 to 524 s each on 16 vCPUs (AMD EPYC, Intel Xeon).", "r²SCAN+rVV10 elastic constants in VASP, 6 runs (98 to 100 atoms): 502 to 745 s each on 16 vCPUs (AMD EPYC, Intel Xeon).", "HSE06 levels in VASP, 4 runs (100 atoms): 111 to 133 s each on 16 vCPUs (AMD EPYC).", "r²SCAN optical spectrum in VASP, 4 runs (100 atoms): 405 to 610 s each on 16 vCPUs (AMD EPYC, Intel Xeon)."]}